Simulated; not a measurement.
{"molecule": "HfEt(NMe2)3", "what": "How tris(dimethylamido)(ethyl)hafnium ionises, takes up an electron and breaks into ions, in the gas", "formula": "C8H23HfN3", "ligands": {"Et": "ethyl", "NMe2": "dimethylamido"}, "about": "Each species is calculated as one molecule in vacuum, in its lowest form found. Molecules are chosen to fill series, and some have never been made.", "series": ["The ions of Hf(NMe2)3X, in the gas", "The ions of HfEt(NMe2)ₙ, in the gas", "Ions by the loss of X from Hf(NMe2)3X, in the gas", "Ions by the loss of Et from HfEt(NMe2)ₙ, in the gas", "Ions by the loss of NMe2 from Hf(NMe2)3X, in the gas", "Ions by the loss of NMe2 from HfEt(NMe2)ₙ, in the gas"], "method": {"program": "PySCF 2.15.1, with density fitting. Our own code converges most of its orbitals, by direct minimisation, moves the atoms, and does some of its sums in a faster order.", "structures": "Relaxed in ωB97X-D3(BJ) and def2-TZVP (def2-SVP on C and H past 12 atoms), with core potentials beyond Kr, and with diffuse s and p functions for an anion. Differences of its forces gave the harmonic vibrations. Hirshfeld's charges and spins rest on spherical, spin-restricted Hartree–Fock atoms in their ground configurations, with fractional fillings.", "search": "A neutral's shapes, conformers and spins were searched with the learned potential OrbMol-v2, and then with DFT. Each ion was relaxed in its likely spins, first in def2-SVP, from the neutral's structure, from forms that the potential proposed and, with up to 8 atoms, from stretched and bent ones. NMe2⁺ also started with a hydrogen moved on to the radical's N, O or S. An ion is given in the lowest form that any start reached, even if its bonds changed. Other isomers weren't searched for, and may lie lower.", "energies": "Differences of single points on those structures, with all electrons and scalar relativity (X2C), in x2c-TZVPPall with diffuse s, p and d functions (on H, x2c-TZVPall with a diffuse s). Each electronic state is the lowest found in ωB97X-D3(BJ), and the other methods start from it. Open shells are unrestricted, and so is a singlet where that was found to lower it. The main method is ωB97M-V, whose VV10 term is added after convergence, and B2GP-PLYP is a double hybrid. Each species has the spin that is lowest in ωB97M-V, unless all three other functionals put another lower. PBE0, and r²SCAN more so, tend to spread a hole or an extra electron too widely, which makes such ions too stable. An anion counts only if it holds its electron, in ωB97M-V and at its own structure, since the energy of one that doesn't depends on the basis.", "shared_terms": "Every method's value includes the same spin–orbit shift, from two-component X2C with Boettger's screening, in a split-valence basis, with 30% exact and 70% non-collinear Slater exchange, whose spin part is scaled where a transition metal's spin would otherwise change. In tests that scaling itself lowered a state by up to 0.14 eV (2% of an ionisation energy), and which states had it isn't recorded. The shift can also miss much of a degenerate level's lowering, which matters most in small radicals of heavy metals. Adiabatic values and thresholds are for 0 K, with the same unscaled zero-point energies. Vertical ones have none. An affinity is positive where the anion lies below the neutral.", "neutrals_whose_search_was_refined_in_PBE0-D3(BJ)_in_dft": ["HfEt(NMe2)3", "Hf(NMe2)3", "C2H5", "HfEt(NMe2)2", "NMe2"]}, "checks_against_measurements": ["On 24 measured vertical ionisation energies of transition metals' compounds (d⁰ and d¹⁰ halides and oxides, metallocenes and two carbonyls), ωB97M-V is off by a mean of 0.22 eV (2.3%), which passes the limit of 5% that was set beforehand, as do its trends. It had no case like this one, so this counts as unchecked.", "On 23 measured adiabatic ionisation energies of transition metals' compounds (small oxides, carbonyls, Cp compounds and three monofluorides), ωB97M-V is off by a mean of 0.22 eV (2.9%), which passes the limit of 5% that was set beforehand, as do its trends. It had no case like this one, so this counts as unchecked.", "On 36 measured adiabatic electron affinities of transition metals' compounds (mostly oxides and carbonyls, with only two halides), ωB97M-V is off by a mean of 0.20 eV (9.8%), which passes the limit of 12% that was set beforehand, as do its trends. It had no case like this one, so this counts as unchecked.", "On 14 measured vertical detachment energies (two thirds of them of metal halides' closed-shell anions), ωB97M-V is off by a mean of 0.13 eV (2.7%), but that is too few to judge. It gave no value for 1 more. Its mean signed error is -2.0%, and its largest is 0.22 eV. Its differences between related molecules are 17% off, and 5 of the 5 that are clearly not zero have the right sign. The other methods' mean errors are PBE0-D3(BJ) 11.1% on 14, r²SCAN-D4 15.0% on 14, B2GP-PLYP-D3(BJ) 5.4% on 14, CCSD(T) 1.2% on 14.", "On 16 measured thresholds of dissociative ionisation (of halomethanes, three hydrides and three carbonyls), ωB97M-V is off by a mean of 0.25 eV (2.1%), which passes the limit of 3% that was set beforehand, as do its trends. It had no case like this one, so this counts as unchecked.", "Vertical affinities and the other thresholds have no check of their own."], "check_of_the_search": "120 of these molecules, of up to 25 atoms, were drawn at random and calculated again from other starts, with twice the search. Of 63 main-group ones, 59 kept their ionisation energies and adiabatic affinity within 0.05 eV (about 0.5% of an ionisation energy), and in 1 a value changed by over 0.2 eV or only one search found the ion. Of 57 with a transition metal, 54 kept their ionisation energies and adiabatic affinity within 0.05 eV (about 0.5% of an ionisation energy), and in none a value changed by over 0.2 eV or only one search found the ion.", "check_in_a_second_code": "Psi4 1.11 repeated ωB97M-V's single points for 56 small molecules drawn at random, from its own first guess and with no search for the electronic state. Of 99 adiabatic ionisation energies and affinities, 88 agree within 0.02 eV (about 0.2% of an ionisation energy, or 1% of an affinity), and 9 differ by over 0.1 eV. In 8 of those Psi4's total energies are the higher, as they would be if it stopped in a higher state. The median difference is 0.3 meV. ", "ionisation": {"vertical_ionisation_energy": {"eV": {"ωB97M-V": 7.92, "PBE0-D3(BJ)": 7.34, "r²SCAN-D4": 6.98, "B2GP-PLYP-D3(BJ)": 7.9}, "agreement": "They agree on its sign, and span 0.94 eV (12% of ωB97M-V's).", "of_which_eV": {"spin–orbit": 0.0}}, "adiabatic_ionisation_energy": {"the_ion_is": "rearranged", "eV": {"ωB97M-V": 7.15, "PBE0-D3(BJ)": 6.89, "r²SCAN-D4": 6.73, "B2GP-PLYP-D3(BJ)": 7.09}, "agreement": "They agree on its sign, and span 0.42 eV (6% of ωB97M-V's).", "of_which_eV": {"zero-point": -0.02, "spin–orbit": 0.01}}, "the_ion's_relaxation_from_the_neutral's_structure_in_ωB97M-V_eV": -0.76, "the_orbital_that_is_emptied_in_ωB97M-V": {"percent_on": {"N 2p": 66, "H 1s": 18, "C 2p": 8, "Hf 5d": 6}, "rms_radius_Å": 1.8, "without_that_electron_it_is_a": "doublet"}, "notes": ["HfEt(NMe2)3⁺ has 1 new Hf–C contact at a bonding distance (2.62 Å) and 1 new Hf–H contact at a bonding distance (2.27 Å).", "A spectrum is unlikely to show the adiabatic value, since that form is so unlike the neutral, and a barrier may lie between them.", "In the search's def2-SVP, the lowest form with the neutral's bonds is a doublet 0.1 eV higher, which may not be a minimum."]}, "attachment": {"adiabatic_electron_affinity": {"eV": {"ωB97M-V": -0.71, "PBE0-D3(BJ)": -0.62, "r²SCAN-D4": -0.53, "B2GP-PLYP-D3(BJ)": -0.7}, "agreement": "They agree on its sign, and span 0.18 eV (25% of ωB97M-V's).", "of_which_eV": {"zero-point": 0.09, "spin–orbit": -0.03}}, "anion's_vertical_detachment_energy": {"eV": {"ωB97M-V": 0.29, "PBE0-D3(BJ)": 0.39, "r²SCAN-D4": 0.46, "B2GP-PLYP-D3(BJ)": 0.3}, "agreement": "They agree on its sign, and span 0.17 eV (59% of ωB97M-V's).", "of_which_eV": {"spin–orbit": 0.0}}, "the_extra_electron's_orbital_in_the_relaxed_anion_in_ωB97M-V": {"percent_on": {"Hf 5d": 48, "Hf 6s": 20, "C 2p": 4, "beyond the free atoms' filled and partly filled shells": 17}, "rms_radius_Å": 2.5, "without_that_electron_it_is_a": "singlet"}, "notes": ["At the neutral's structure, HfEt(NMe2)3⁻ isn't bound in these calculations, so no vertical affinity is given.", "In ωB97M-V the anion lies above the neutral and a free electron, so it's at best metastable."]}, "breaking": {"a_threshold_is": "The least energy that an electron has to bring, for two parts at rest in their lowest forms. An ion can appear later than that, since no barrier or rate of breaking is calculated, and attachment happens only at the molecule's resonances, which aren't calculated either. A negative threshold means that the step gives out energy. To break a bond into neutrals or an ion pair, an electron usually has to excite the molecule first, which can take several eV more than the energy given. Only the breaks that are listed were calculated, and another, such as one within a ligand or the loss of H2 or HX, may need less.", "breaks": [{"parts": [{"species": "Hf(NMe2)3", "name": "tris(dimethylamido)hafnium", "spins": {"Hf(NMe2)3": "doublet", "Hf(NMe2)3⁺": "singlet", "Hf(NMe2)3⁻": "singlet"}, "in_ωB97M-V_eV": {"adiabatic ionisation energy": 5.23, "adiabatic electron affinity": 0.11}}, {"species": "C2H5", "name": "ethyl radical", "spins": {"C2H5": "doublet", "C2H5⁺": "singlet", "C2H5⁻": "singlet"}, "in_ωB97M-V_eV": {"adiabatic ionisation energy": 7.99, "adiabatic electron affinity": -0.24}}], "thresholds": [{"bond dissociation energy at 0 K": "HfEt(NMe2)3 → Hf(NMe2)3 + C2H5", "eV": {"ωB97M-V": 3.29, "PBE0-D3(BJ)": 3.09, "r²SCAN-D4": 2.94, "B2GP-PLYP-D3(BJ)": 3.22}, "agreement": "They agree on its sign, and span 0.35 eV (11% of ωB97M-V's).", "of_which_eV": {"zero-point": -0.12, "spin–orbit": 0.03}}, {"dissociative ionisation": "e⁻ + HfEt(NMe2)3 → Hf(NMe2)3⁺ + C2H5 + 2 e⁻", "eV": {"ωB97M-V": 8.52, "PBE0-D3(BJ)": 8.33, "r²SCAN-D4": 8.19, "B2GP-PLYP-D3(BJ)": 8.39}, "agreement": "They agree on its sign, and span 0.33 eV (4% of ωB97M-V's).", "of_which_eV": {"zero-point": -0.05, "spin–orbit": 0.0}, "dissociation_energy_of_HfEt(NMe2)3⁺_into_these_in_ωB97M-V_eV": 1.37}, {"dissociative ionisation": "e⁻ + HfEt(NMe2)3 → Hf(NMe2)3 + C2H5⁺ + 2 e⁻", "eV": {"ωB97M-V": 11.29, "PBE0-D3(BJ)": 11.25, "r²SCAN-D4": 11.23, "B2GP-PLYP-D3(BJ)": 11.31}, "agreement": "They agree on its sign, and span 0.08 eV (1% of ωB97M-V's).", "of_which_eV": {"zero-point": -0.09, "spin–orbit": 0.03}, "dissociation_energy_of_HfEt(NMe2)3⁺_into_these_in_ωB97M-V_eV": 4.13}, {"dissociative attachment": "e⁻ + HfEt(NMe2)3 → Hf(NMe2)3⁻ + C2H5", "eV": {"ωB97M-V": 3.18, "PBE0-D3(BJ)": 2.99, "r²SCAN-D4": 2.86, "B2GP-PLYP-D3(BJ)": 3.01}, "agreement": "They agree on its sign, and span 0.32 eV (10% of ωB97M-V's).", "of_which_eV": {"zero-point": -0.22, "spin–orbit": 0.05}, "dissociation_energy_of_HfEt(NMe2)3⁻_into_these_in_ωB97M-V_eV": 2.47}, {"dissociative attachment": "e⁻ + HfEt(NMe2)3 → Hf(NMe2)3 + C2H5⁻", "eV": {"ωB97M-V": 3.54, "PBE0-D3(BJ)": 3.48, "r²SCAN-D4": 3.38, "B2GP-PLYP-D3(BJ)": 3.56}, "agreement": "They agree on its sign, and span 0.18 eV (5% of ωB97M-V's).", "of_which_eV": {"zero-point": -0.16, "spin–orbit": 0.03}, "dissociation_energy_of_HfEt(NMe2)3⁻_into_these_in_ωB97M-V_eV": 2.83}, {"ion pair": "e⁻ + HfEt(NMe2)3 → Hf(NMe2)3⁺ + C2H5⁻ + e⁻", "eV": {"ωB97M-V": 8.77, "PBE0-D3(BJ)": 8.72, "r²SCAN-D4": 8.63, "B2GP-PLYP-D3(BJ)": 8.73}, "agreement": "They agree on its sign, and span 0.14 eV (2% of ωB97M-V's).", "of_which_eV": {"zero-point": -0.09, "spin–orbit": 0.0}}]}, {"parts": [{"species": "HfEt(NMe2)2", "name": "bis(dimethylamido)(ethyl)hafnium", "spins": {"HfEt(NMe2)2": "doublet", "HfEt(NMe2)2⁺": "singlet", "HfEt(NMe2)2⁻": "singlet"}, "in_ωB97M-V_eV": {"adiabatic ionisation energy, to HfEt(NMe2)2⁺ (rearranged)": 5.26, "adiabatic electron affinity": 0.18}, "notes": ["HfEt(NMe2)2⁺ has 1 new Hf–C contact at a bonding distance (2.53 Å) and 1 new Hf–H contact at a bonding distance (2.13 Å).", "In the search's def2-SVP, the lowest form with the neutral's bonds is a singlet 0.3 eV higher, which may not be a minimum."]}, {"species": "NMe2", "name": "dimethylaminyl radical", "spins": {"NMe2": "doublet", "NMe2⁺": "singlet", "NMe2⁻": "singlet"}, "in_ωB97M-V_eV": {"adiabatic ionisation energy, to NMe2⁺ (rearranged)": 5.76, "adiabatic electron affinity": 0.47}, "notes": ["NMe2⁺ has 1 stretched or broken C–H bond (1.97 Å) and 1 new N–H contact at a bonding distance (1.02 Å).", "In the search's def2-SVP, the lowest form with the neutral's bonds is a triplet 3.2 eV higher, which may not be a minimum."]}], "thresholds": [{"bond dissociation energy at 0 K": "HfEt(NMe2)3 → HfEt(NMe2)2 + NMe2", "eV": {"ωB97M-V": 4.28, "PBE0-D3(BJ)": 4.05, "r²SCAN-D4": 3.95, "B2GP-PLYP-D3(BJ)": 4.33}, "agreement": "They agree on its sign, and span 0.38 eV (9% of ωB97M-V's).", "of_which_eV": {"zero-point": -0.14, "spin–orbit": 0.05}}, {"dissociative ionisation": "e⁻ + HfEt(NMe2)3 → HfEt(NMe2)2⁺ (rearranged) + NMe2 + 2 e⁻", "eV": {"ωB97M-V": 9.54, "PBE0-D3(BJ)": 9.34, "r²SCAN-D4": 9.28, "B2GP-PLYP-D3(BJ)": 9.56}, "agreement": "They agree on its sign, and span 0.28 eV (3% of ωB97M-V's).", "of_which_eV": {"zero-point": -0.08, "spin–orbit": 0.04}, "dissociation_energy_of_HfEt(NMe2)3⁺_into_these_in_ωB97M-V_eV": 2.39}, {"dissociative ionisation": "e⁻ + HfEt(NMe2)3 → HfEt(NMe2)2 + NMe2⁺ (rearranged) + 2 e⁻", "eV": {"ωB97M-V": 10.03, "PBE0-D3(BJ)": 9.94, "r²SCAN-D4": 9.94, "B2GP-PLYP-D3(BJ)": 10.06}, "agreement": "They agree on its sign, and span 0.12 eV (1% of ωB97M-V's).", "of_which_eV": {"zero-point": 0.01, "spin–orbit": 0.05}, "dissociation_energy_of_HfEt(NMe2)3⁺_into_these_in_ωB97M-V_eV": 2.88}, {"dissociative attachment": "e⁻ + HfEt(NMe2)3 → HfEt(NMe2)2⁻ + NMe2", "eV": {"ωB97M-V": 4.1, "PBE0-D3(BJ)": 3.89, "r²SCAN-D4": 3.81, "B2GP-PLYP-D3(BJ)": 4.04}, "agreement": "They agree on its sign, and span 0.29 eV (7% of ωB97M-V's).", "of_which_eV": {"zero-point": -0.21, "spin–orbit": 0.06}, "dissociation_energy_of_HfEt(NMe2)3⁻_into_these_in_ωB97M-V_eV": 3.39}, {"dissociative attachment": "e⁻ + HfEt(NMe2)3 → HfEt(NMe2)2 + NMe2⁻", "eV": {"ωB97M-V": 3.81, "PBE0-D3(BJ)": 3.65, "r²SCAN-D4": 3.55, "B2GP-PLYP-D3(BJ)": 3.87}, "agreement": "They agree on its sign, and span 0.32 eV (8% of ωB97M-V's).", "of_which_eV": {"zero-point": -0.21, "spin–orbit": 0.05}, "dissociation_energy_of_HfEt(NMe2)3⁻_into_these_in_ωB97M-V_eV": 3.1}, {"ion pair": "e⁻ + HfEt(NMe2)3 → HfEt(NMe2)2⁺ (rearranged) + NMe2⁻ + e⁻", "eV": {"ωB97M-V": 9.07, "PBE0-D3(BJ)": 8.94, "r²SCAN-D4": 8.88, "B2GP-PLYP-D3(BJ)": 9.09}, "agreement": "They agree on its sign, and span 0.21 eV (2% of ωB97M-V's).", "of_which_eV": {"zero-point": -0.16, "spin–orbit": 0.04}}]}], "notes": ["In ωB97M-V the lowest dissociative ionisation here is e⁻ + HfEt(NMe2)3 → Hf(NMe2)3⁺ + C2H5 + 2 e⁻, at 8.52 eV. It's the lowest in the other methods too.", "In ωB97M-V the lowest dissociative attachment here is e⁻ + HfEt(NMe2)3 → Hf(NMe2)3⁻ + C2H5, at 3.18 eV. It's the lowest in the other methods too."]}, "structures": [{"species": "HfEt(NMe2)3", "spin": "singlet", "in_ωB97X-D3(BJ)": {"parts": [{"part": "Hf", "count": 1, "Hirshfeld_charge_e": 0.68}, {"part": "Et", "count": 1, "distances_Å": {"Hf–C": 2.259}, "Hirshfeld_charge_e": -0.24}, {"part": "NMe2", "count": 3, "distances_Å": {"Hf–N": 2.037}, "Hirshfeld_charge_e": -0.15}], "angles_degrees": {"C–Hf–N": [106, 108], "N–Hf–N": [112]}, "zero_point_energy_eV": 8.424, "atoms_Å": "Hf 0.000 0.000 0.000; C -1.316 2.632 -1.332; C -0.276 2.225 -0.277; H -1.019 2.302 -2.342; H -1.476 3.724 -1.391; H -2.302 2.180 -1.127; H -0.565 2.644 0.708; H 0.698 2.696 -0.510; C 1.537 -1.471 -2.397; N 0.382 -0.817 -1.826; C -0.736 -0.717 -2.746; H 2.351 -1.525 -1.658; H 1.308 -2.506 -2.717; H 1.921 -0.931 -3.285; H -1.593 -0.209 -2.264; H -1.094 -1.711 -3.078; H -0.485 -0.128 -3.650; C 1.719 -0.759 2.605; N 1.570 -0.218 1.275; C 2.798 0.330 0.729; H 0.757 -1.155 2.967; H 2.063 0.007 3.328; H 2.452 -1.589 2.633; H 3.196 1.162 1.342; H 2.623 0.739 -0.285; H 3.594 -0.434 0.636; C -2.755 -1.617 0.357; N -1.739 -0.691 0.800; C -2.035 -0.078 2.082; H -2.478 -2.053 -0.615; H -3.741 -1.124 0.238; H -2.891 -2.453 1.071; H -2.123 -0.826 2.895; H -2.973 0.511 2.060; H -1.228 0.621 2.374"}}, {"species": "HfEt(NMe2)3⁺", "spin": "doublet", "⟨S²⟩_in_ωB97M-V": 0.76, "starts_relaxed": {"by the learned potential": 36, "by DFT": 3}, "in_ωB97X-D3(BJ)": {"parts": [{"part": "Hf", "count": 1, "Hirshfeld_charge_e": 0.71, "Hirshfeld_spin": -0.01}, {"part": "Et", "count": 1, "distances_Å": {"Hf–C": 2.196}, "Hirshfeld_charge_e": -0.05, "Hirshfeld_spin": 0.0}, {"part": "NMe2", "count": 1, "distances_Å": {"Hf–N": 2.007}, "Hirshfeld_charge_e": -0.02, "Hirshfeld_spin": 0.09}, {"part": "NMe2", "count": 1, "distances_Å": {"Hf–N": 2.235}, "Hirshfeld_charge_e": 0.39, "Hirshfeld_spin": 0.9}, {"part": "NMe2", "count": 1, "distances_Å": {"Hf–N": 2.001}, "Hirshfeld_charge_e": -0.03, "Hirshfeld_spin": 0.02}], "angles_degrees": {"C–Hf–N": [104, 115, 117], "N–Hf–N": [96, 101, 119]}, "zero_point_energy_eV": 8.403, "atoms_Å": "Hf 0.000 0.000 0.000; C -0.732 2.325 -0.969; C 0.501 2.137 -0.060; H -0.534 2.908 -1.879; H -1.581 2.785 -0.443; H -1.161 1.366 -1.394; H 0.460 2.789 0.824; H 1.434 2.362 -0.605; C 1.194 -0.411 -2.763; N 0.463 -1.025 -1.663; C 0.100 -2.411 -1.911; H 1.450 0.636 -2.524; H 2.136 -0.948 -2.971; H 0.593 -0.404 -3.690; H -0.431 -2.835 -1.042; H 0.995 -3.033 -2.094; H -0.565 -2.506 -2.787; C 1.486 -2.213 1.806; N 1.613 -0.881 1.272; C 2.868 -0.226 1.544; H 0.491 -2.628 1.597; H 1.650 -2.200 2.899; H 2.262 -2.867 1.367; H 2.965 -0.061 2.633; H 2.924 0.742 1.030; H 3.711 -0.870 1.236; C -2.487 -1.705 1.058; N -1.629 -0.534 1.032; C -2.061 0.521 1.945; H -2.126 -2.466 0.348; H -3.523 -1.450 0.775; H -2.515 -2.159 2.065; H -2.092 0.167 2.990; H -3.061 0.910 1.681; H -1.359 1.377 1.913"}}, {"species": "HfEt(NMe2)3⁻", "spin": "doublet", "⟨S²⟩_in_ωB97M-V": 0.75, "starts_relaxed": {"by the learned potential": 36, "by DFT": 3}, "in_ωB97X-D3(BJ)": {"parts": [{"part": "Hf", "count": 1, "Hirshfeld_charge_e": 0.48, "Hirshfeld_spin": 0.67}, {"part": "Et", "count": 1, "distances_Å": {"Hf–C": 2.287}, "Hirshfeld_charge_e": -0.34, "Hirshfeld_spin": 0.04}, {"part": "NMe2", "count": 1, "distances_Å": {"Hf–N": 2.088}, "Hirshfeld_charge_e": -0.31, "Hirshfeld_spin": 0.04}, {"part": "NMe2", "count": 2, "distances_Å": {"Hf–N": 2.12}, "Hirshfeld_charge_e": -0.42, "Hirshfeld_spin": 0.14}], "angles_degrees": {"C–Hf–N": [94, 95, 116], "N–Hf–N": [96, 97, 158]}, "zero_point_energy_eV": 8.334, "atoms_Å": "Hf 0.000 0.000 0.000; C -1.344 2.707 -1.300; C -0.294 2.251 -0.278; H -1.068 2.387 -2.321; H -1.490 3.806 -1.340; H -2.330 2.255 -1.093; H -0.562 2.621 0.738; H 0.682 2.724 -0.499; C 1.439 -1.940 -2.065; N 0.316 -1.093 -1.751; C -0.605 -0.974 -2.857; H 2.116 -2.009 -1.199; H 1.126 -2.973 -2.334; H 2.030 -1.554 -2.928; H -1.452 -0.324 -2.582; H -1.029 -1.957 -3.162; H -0.125 -0.538 -3.762; C 2.809 -0.161 1.736; N 2.041 0.136 0.556; C 2.870 0.736 -0.466; H 2.160 -0.612 2.502; H 3.278 0.749 2.178; H 3.641 -0.875 1.530; H 3.311 1.707 -0.145; H 2.284 0.935 -1.381; H 3.719 0.080 -0.765; C -2.677 -1.676 -0.126; N -2.075 -0.410 0.210; C -2.967 0.383 1.018; H -1.982 -2.292 -0.719; H -3.610 -1.550 -0.725; H -2.956 -2.269 0.775; H -3.256 -0.129 1.964; H -3.915 0.624 0.483; H -2.500 1.341 1.299"}}], "run_times": ["ωB97X-D3(BJ) relaxations of a neutral species, with its vibrations, and its single points in four functionals and with spin–orbit coupling, and its ions at that structure, its Hartree–Fock orbitals and its dipole in small fields, in PySCF, 3 runs (26 to 35 atoms): 1,899 to 3,734 s each on 16 vCPUs (AMD EPYC).", "search over the ions' shapes, conformers and spins, with the learned potential OrbMol-v2, 5 runs (7 to 35 atoms): 40 to 483 s each on 4 vCPUs (AMD EPYC, Intel Xeon).", "ωB97X-D3(BJ) relaxations of a cation, with its vibrations, and its single points in four functionals and with spin–orbit coupling, in PySCF, 3 runs (26 to 35 atoms): 1,322 to 3,128 s each on 16 vCPUs (AMD EPYC).", "ωB97X-D3(BJ) relaxations of an anion, with its vibrations, and its single points in four functionals and with spin–orbit coupling, in PySCF, 3 runs (26 to 35 atoms): 2,282 to 6,500 s each on 16 vCPUs (AMD EPYC, Intel Xeon).", "ωB97X-D3(BJ) relaxations of a neutral species, with its vibrations, and its single points in four functionals and with spin–orbit coupling, and its ions at that structure, its Hartree–Fock orbitals and its dipole in small fields, in PySCF, 2 runs (7 to 9 atoms): 108 to 333 s each on 4 vCPUs (AMD EPYC).", "ωB97X-D3(BJ) relaxations of a cation, with its vibrations, and its single points in four functionals and with spin–orbit coupling, in PySCF, 2 runs (7 to 9 atoms): 83 to 185 s each on 4 vCPUs (AMD EPYC, Intel Xeon).", "ωB97X-D3(BJ) relaxations of an anion, with its vibrations, and its single points in four functionals and with spin–orbit coupling, in PySCF, 2 runs (7 to 9 atoms): 101 to 236 s each on 4 vCPUs (AMD EPYC, Intel Xeon)."]}